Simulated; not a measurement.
{"formula": "AuInO2", "space_group": "R-3m", "property": "dielectric response", "method": {"name": "r²SCAN perturbation theory, at 0 K", "program": "dft", "known_error": "In our tests against measurements, in r²SCAN, electronic permittivities over 5, in transition metals' compounds, were typically 16% too high (12 crystals), and static ones under 20 in those compounds were 13% off (10, mostly measured at room temperature)."}, "notes": ["The indices and the reflectance, at normal incidence, hold well below the gap and above the vibrations, and the polarisability is by Clausius and Mossotti's relation. A single permittivity is a mean over directions, and the single index and the reflectance follow from the mean electronic permittivity. The principal indices are listed lowest first, and the birefringence is their spread.", "Tensors have x along a and y in the plane of a and b, and a Born tensor is that of the atom at its site's listed position, with a row for each direction of the field.", "The listed frequencies are harmonic, at Γ and transverse, with each degenerate set given once. Stability away from Γ wasn't calculated.", "The values leave out spin–orbit coupling.", "The remaining notes are on the crystal's structure and ground state.", "The gap of an oxide of Zn, Cd, In or tetravalent Sn in r²SCAN is often half the real one."], "caution": "Some of these results are doubtful; see the notes after them.", "structure": {"cell": {"a": 3.32, "c": 18.549}, "sites": [["Au", "3a", 0, 0, 0], ["In", "3b", 0, 0, 0.5], ["O", "6c", 0, 0, 0.1105]], "relaxed_in": "r²SCAN", "starting_structure": "a calculated one from the Open Quantum Materials Database"}, "values": {"static_permittivity": 9.14, "electronic_permittivity": 5.84, "ionic_permittivity": 3.31, "refractive_index": 2.42, "principal_refractive_indices": [2.277, 2.483, 2.483], "birefringence": 0.205, "reflectance_below_the_gap": 0.172, "electronic_polarisability_Å3_per_formula_unit": 8.7, "static_permittivity_tensor": [[9.45, 0, 0], [0, 9.45, 0], [0, 0, 8.52]], "electronic_permittivity_tensor": [[6.16, 0, 0], [0, 6.16, 0], [0, 0, 5.19]], "born_charges_e": [{"site": "Au", "mean": 0.82, "tensor": [[0.14, 0, 0], [0, 0.14, 0], [0, 0, 2.19]]}, {"site": "In", "mean": 3.37, "tensor": [[3.51, 0, 0], [0, 3.51, 0], [0, 0, 3.11]]}, {"site": "O", "mean": -2.1, "tensor": [[-1.82, 0, 0], [0, -1.82, 0], [0, 0, -2.65]]}], "infrared_active_frequencies_cm-1": [97, 210, 387, 529], "permittivity_that_each_adds": [0.27, 0.16, 1.92, 0.95], "other_optical_frequencies_cm-1": [348, 642], "highest_polar_longitudinal_frequency_cm-1": 660}, "ground_state": {"method": "r²SCAN", "program": "dft", "energy_above_hull_meV_per_atom": 26, "magnetic_order": "none"}, "notes_on_the_results": {"notes": ["The k-mesh may be coarse for the vibrations. It wasn't refined further, since a small error in their forces would change the static permittivity by under 4%.", "The least direct gap is only 1.38 eV in r²SCAN, whose gaps are usually too narrow, so the electronic permittivity and the figures that grow with it may be too large. In our tests r²SCAN's ε∞ was 7% above measurement in GaAs, but 29% in Cu₂O, whose band edge has d states.", "Of the 3.31 that the ions add to the mean permittivity, 1.92 comes from the vibration at 387 cm⁻¹ (kinetic energy 84% O and 15% In), 0.95 from that at 529 cm⁻¹ (91% O) and 0.27 from that at 97 cm⁻¹ (52% In and 42% Au). The polar vibrations' mean frequency, weighted by what each adds and taken over inverse squares, is 261 cm⁻¹.", "The lowest optical vibration's kinetic energy is 52% In and 42% Au, and the highest one's 100% O.", "With so narrow a gap the electronic permittivity can be far off.", "The structure's symmetry forbids piezoelectricity."]}, "run_times": {"this_property": ["r²SCAN DFPT Γ-point phonons, permittivity and Born charges with their ground state (4 atoms, 400 k-points, further k-points of its own for the field's response): 42 s on 4 vCPUs (AMD EPYC)."]}}